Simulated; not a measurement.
{"formula": "CaIr2As2", "space_group": "P4/nmm", "property": "electric field gradients and quadrupole couplings", "method": {"name": "r²SCAN", "program": "dft", "known_error": "These runs use's own PAW data, which differ from the ground state's."}, "notes": ["The gradients are for atoms at rest. Vzz is the tensor's principal value of largest size. A coupling is the size of eQVzz/h, for the isotope's tabulated quadrupole moment Q (Stone, IAEA, INDC(NDS)-0833, 2021). A site's number counts its element's sites in the structure's order.", "Spin–orbit coupling is left out, which can move the gradients at and beside Ir. In our tests it moved some heavy elements' by next to nothing, and Bi's in Bi₂Se₃ by over half."], "caution": "Some of these results are doubtful; see the notes after them.", "values": {"sites": {"Ca": {"Vzz_1e21_V_per_m2": 0.49, "asymmetry": 0.0, "isotope": "43Ca", "quadrupole_coupling_size_MHz": 0.484, "highest_NQR_line_MHz": 0.104}, "Ir1": {"Vzz_1e21_V_per_m2": -5.93, "asymmetry": 0.0, "Vzz_axis": "along c", "isotope": "191Ir", "quadrupole_coupling_size_MHz": 117, "highest_NQR_line_MHz": 58.5}, "Ir2": {"Vzz_1e21_V_per_m2": -7.25, "asymmetry": 0.0, "Vzz_axis": "along c (towards a neighbouring As)", "isotope": "191Ir", "quadrupole_coupling_size_MHz": 143, "highest_NQR_line_MHz": 71.5}, "As1": {"Vzz_1e21_V_per_m2": -7.02, "asymmetry": 0.0, "isotope": "75As", "quadrupole_coupling_size_MHz": 52.8, "highest_NQR_line_MHz": 26.4}, "As2": {"Vzz_1e21_V_per_m2": -5.27, "asymmetry": 0.0, "isotope": "75As", "quadrupole_coupling_size_MHz": 39.6, "highest_NQR_line_MHz": 19.8}}}, "structure": {"origin_choice": 2, "cell": {"a": 4.248, "c": 9.976}, "sites": [["Ca", "2c", 0.25, 0.25, 0.2565], ["Ir", "2a", 0.75, 0.25, 0], ["Ir", "2c", 0.25, 0.25, 0.6198], ["As", "2b", 0.75, 0.25, 0.5], ["As", "2c", 0.25, 0.25, 0.8625]], "relaxed_in": "r²SCAN", "starting_structure": "a calculated one from the Alexandria database"}, "ground_state": {"method": "r²SCAN", "program": "dft", "energy_above_hull_meV_per_atom": 70, "magnetic_order": "none"}, "notes_on_the_results": {"notes": ["By Löwdin's projections in the DFT code, Ir1's d orbitals hold 8.13 electrons, and dxy + dx²−y² − (dxz + dyz)/2 − dz² is −0.23, with z along the axis of Vzz; Ir2's d orbitals hold 8.14 electrons, and dxy + dx²−y² − (dxz + dyz)/2 − dz² is −0.16, with z along the axis of Vzz. These counts move charge from anions to cations, so they compare only between sites with like neighbours, and to about 0.03 electron. A positive imbalance makes Vzz more positive, but uneven p orbitals, which aren't counted, often outweigh it.", "The gradient at Ir1 and Ir2 is less sure than the known error says.", "At Ca, As1 and As2, a coarser mesh of k-points may change the gradient by up to a quarter, or by 0.04 × 10²¹ V/m² where it is small.", "The remaining notes are on the crystal's structure and ground state.", "Another structure of this formula, one built by analogy with a form of CaIr₂P₂, in space group P3_221, lies 12 meV per atom below the crystal."]}, "run_times": {"this_property": ["r²SCAN single point with electric field gradients (10 atoms, 2,250 k-points): 56 s on 4 vCPUs (Intel Xeon).", "r²SCAN single point with electric field gradients on a coarser k-mesh as a check (10 atoms, 1,024 k-points): 89 s on 4 vCPUs (Intel Xeon).", "r²SCAN single point (10 atoms, 486 k-points): 48 s on 4 vCPUs (Intel Xeon).", "Together these used 13 vCPU-minutes."]}}